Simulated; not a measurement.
{"formula": "LaNiRu", "space_group": "Imma", "property": "magnetic moments under pressure", "method": {"name": "r²SCAN, from cells of slightly less and more volume with the shape and atoms relaxed, at 0 K", "program": "dft", "known_error": "In our tests of r²SCAN on three strongly magnetic metals, the net moment's fall with pressure was within 12% of the measured one in two of them, but three times too small in YFe₂, and in 29 crystals whose d ln m/d ln V was 1 or more, another meta-GGA found no magnetic order in half, and typically differed by a factor of two in the rest."}, "caution": "The crystal's structure or ground state is in some doubt; see the notes after the results.", "structure": {"cell": {"a": 5.076, "b": 5.319, "c": 7.798}, "sites": [["La", "4e", 0, 0.25, 0.6206], ["Ni", "4a", 0, 0, 0], ["Ru", "4c", 0.25, 0.25, 0.25]], "relaxed_in": "r²SCAN", "starting_structure": "a calculated one from the Open Quantum Materials Database"}, "values": {"log_moment_slope_with_log_volume": 7.2, "hydrostatic_bulk_modulus_GPa": 125}, "ground_state": {"method": "r²SCAN", "program": "dft", "energy_above_hull_meV_per_atom": 0, "magnetic_order": "ferromagnetic", "kind_of_order_is_decided_in_this_method": false}, "notes_on_the_results": {"notes": ["With 2% less and more volume (steps of 0.02 in ln V), and the shape and atoms relaxed, in the same magnetic order, the pressure changes by +2.60 and −2.39 GPa, which is a bulk modulus of 125 GPa. Each 1% of volume changes a by 0.09%, b by 0.51% and c by 0.40%.", "The integral of the spin density's size, which is 0.09 μB per atom, changes by −17.14% when squeezed and by +11.65% when stretched, so d ln m/d ln V is 7.20. The net moment changes by −0.023 and +0.014 μB per formula unit.", "The remaining notes are on the crystal's structure and ground state.", "The magnetic order is undecided, since the lowest states are too close to rank with confidence. DFT often gives a metal weak moments that the real one lacks, so this one's may not be real."]}, "run_times": {"this_property": ["r²SCAN relaxation in a fixed cell, 8 runs (6 atoms, 800 k-points, spin-polarised): from 15 s (1 step) to 22 s (3 steps) on 16 vCPUs (AMD EPYC), summing to 2.3 min."]}}